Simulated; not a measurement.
{"material": "HfO2 with Ho on 18.8% of the cation sites and compensating vacancies on 4.69% of the O sites, stress-free", "series": ["HfO2 with 6 X on cation sites and 3 anion vacancies, in a cell of 32 formula units, stress-free: the element X changes", "Fluorite oxides with 6 Ho on cation sites and 3 anion vacancies, in a cell of 32 formula units, stress-free: the host changes", "HfO2 with 2n Ho on cation sites and n anion vacancies, in a cell of 32 formula units, stress-free: the number n changes"], "method": "Plane-wave PAW DFT in our DFT code, with static nuclei, in a neutral periodic cell of 32 formula units, Hf26Ho6O61. Structures were searched with the learned potential PET-MAD, which also proposed the steps, and relaxed on r²SCAN+rVV10's forces at the k-point (¼, ¼, ¼). Values in r²SCAN, PBEsol and LDA are each relaxed again in that functional, on its own lattice, and HSE06's are single points on the r²SCAN+rVV10 structures. Energies, gaps and charges are taken on four k-points that include Γ, after a search for lower electronic states, which also tries spin in the main method, and in the others if the gap is narrow. A gap is between the last filled and the first empty level there, a defect's included. The smooth cutoff is centred at 570 eV, or 510 eV in HSE06. The cell's edges are free and its angles held. The polar phase's long axis is a, its polar and spacer layers alternate along b, and its polar axis is c. Space groups are those of the pure oxides. The starting state was tested for a plateau by relaxing its atoms further, towards 0.001 eV/Å, and then its cell if they moved, and any fall of over 0.5 meV per formula unit was kept. The reversed states and any minimum on a route weren't tested so. The cations are in one fixed quasi-random arrangement. The 4f shell of Ho is held in the core. Coordinations are Hoppe's effective ones, with their weighted bond lengths. The dopants' and vacancies' sites aren't searched again in the reversed state, so it can differ in energy.", "known_errors": ["The checks against measurements give mean differences, for r²SCAN+rVV10 unless another method is named. Our marks were set beforehand. A value's is in brackets, and changes between compositions or stresses have to be within 50% of their size, with 80% going the right way.", "The polarisation by the tetragonal route, against spontaneous ones inferred from Y-doped HfO2 films: 12% off on 3 values (mark 20%). This met our marks.", "That polarisation, against √3 times the remanent one of (111) HfO2 films with Ce, Y or Zr: 2.1 times as large on 5 values (mark 20%); the changes are 46% off; 2 of 2 go the right way. This missed our marks. A remanent value counts only the part of a film that is polar and switches.", "The steepest slope of a uniform reversal's energy against its polarisation, on the route where it's least, against the coercive fields along c of (111) HfO2 films with Ce, Y or Zr: 7.7 times as large on 5 values (mark 50%). This missed our marks. Films switch by nuclei and moving walls.", "Barriers have no measured values. Other dopants weren't checked, nor the effects of vacancies or strain.", "VASP's r²SCAN+rVV10 differs by 4% on 22 barriers (of 74 meV per formula unit on average).", "In undoped crystals, on 24 barriers (of 106 meV per formula unit on average), the differences from the RPA are 5% for r²SCAN+rVV10, 7% for r²SCAN, 5% for PBEsol, 9% for LDA and 12% for HSE06.", "The free path is searched twice, the second time harder, and the lower sound one is kept. ", "Our DFT code warns that the Berry phases' mesh is coarse, but 2×2×4 k-points changed 15 polarisations by 0.3% at most.", "Another quasi-random arrangement of the dopants changed 48 uniform barriers by 11% on average, and 37 meV per formula unit at most."], "doubts": ["Some of these results are doubtful; see the notes after them."], "starting_state": {"r²SCAN+rVV10": {"a_b_c_A": [5.207, 5.096, 5.12], "volume_per_cation_site_A3": 33.96, "by_element": {"Ho": {"coordination": 7.0, "bond_A": 2.301, "bader_charge_e": 2.21}, "Hf": {"coordination": 6.5, "bond_A": 2.126, "bader_charge_e": 2.72}, "O": {"coordination": 3.4, "bond_A": 2.149, "bader_charge_e": -1.38}}, "mean_anion_shifts_from_fluorite_A": {"tetragonal_along_a": 0.237, "polar_along_c": 0.167, "antipolar_along_c": 0.167}}, "gap_eV": {"r²SCAN+rVV10": 4.38, "HSE06": 5.54}}, "uniform_reversal": {"by the tetragonal structure": {"motion": "The threefold oxygens go back through their fluorite sites, and the same layers end polar.", "no_band_to_a_reversed_state": "In r²SCAN+rVV10 the reversed state relaxed to a structure nearer to the tetragonal phase. It ended 0.37 Å rms from the pure tetragonal phase, with 5 atoms over 0.7 Å from its sites, and 23% of the way to the antipolar phase."}, "with the layers changing roles": {"motion": "The spacer layers turn polar as the polar ones turn into spacers. Halfway is the Pbcn structure, or the tetragonal one where the antipolar shift vanishes.", "no_band_to_a_reversed_state": "In r²SCAN+rVV10 the reversed state relaxed to a structure nearer to the tetragonal phase. It ended 0.33 Å rms from the pure tetragonal phase, with 4 atoms over 0.7 Å from its sites, and 32% of the way to the polar phase."}, "across the cation planes": {"motion": "The threefold oxygens go on through a plane of cations, by the Pbcm structure. That moves charge the opposite way to the other two routes.", "no_band_to_a_reversed_state": "In r²SCAN+rVV10 the reversed state relaxed to a structure nearer to the cubic phase. It ended 0.41 Å rms from the pure cubic phase, with 9 atoms over 0.7 Å from its sites, and 22% of the way to the antipolar phase."}}, "notes_on_the_results": {"doubts": ["The cell that is listed as the polar phase is strongly distorted, and lies 40% of the way to the tetragonal phase. The other energies count from it.", "In LDA, the polar phase relaxed to a structure nearer to the tetragonal phase. It ended 0.30 Å rms from the pure tetragonal phase, with 0 atoms over 0.7 Å from its sites, and 26% of the way to the polar phase."]}, "run_times": ["tighter r²SCAN+rVV10 relaxations of the phases in our DFT code, 12 runs (93 atoms): 72 to 121 s each on 8 vCPUs (AMD EPYC 9755).", "one route's r²SCAN+rVV10 relaxations and elastic bands in our DFT code, with starts and steps from PET-MAD, 3 runs (93 atoms): 648 to 1,290 s each on 8 vCPUs (AMD EPYC 9755).", "r²SCAN+rVV10 single points in our DFT code, with a search for lower electronic states and Bader charges (93 atoms): 1,576 s on 8 vCPUs (AMD EPYC 9755).", "the phases, bands and saddle relaxed again in r²SCAN, in our DFT code, with steps from PET-MAD (93 atoms): 307 s on 8 vCPUs (AMD EPYC 9755).", "tighter r²SCAN relaxations of the phases in our DFT code (93 atoms): 276 s on 8 vCPUs (AMD EPYC 9755).", "r²SCAN single points in our DFT code, with a search for lower electronic states (93 atoms): 568 s on 8 vCPUs (AMD EPYC 9755).", "the phases, bands and saddle relaxed again in PBEsol, in our DFT code, with steps from PET-MAD (93 atoms): 174 s on 8 vCPUs (AMD EPYC 9755).", "tighter PBEsol relaxations of the phases in our DFT code (93 atoms): 242 s on 8 vCPUs (AMD EPYC 9755).", "PBEsol single points in our DFT code, with a search for lower electronic states (93 atoms): 270 s on 8 vCPUs (AMD EPYC 9755).", "the phases, bands and saddle relaxed again in LDA, in our DFT code, with steps from PET-MAD (93 atoms): 381 s on 8 vCPUs (AMD EPYC 9755).", "tighter LDA relaxations of the phases in our DFT code (93 atoms): 150 s on 8 vCPUs (AMD EPYC 9755).", "LDA single points in our DFT code, with a search for lower electronic states (93 atoms): 257 s on 8 vCPUs (AMD EPYC 9755).", "HSE06 single points in our DFT code, with a search for lower electronic states (93 atoms): 40 s on one H100.", "r²SCAN+rVV10 single points in our DFT code, with a search for lower electronic states, 2 runs (93 atoms): 262 to 356 s each on 8 vCPUs (AMD EPYC 9755)."]}